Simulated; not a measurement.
{"formula": "V6MnFe", "space_group": "P4/mmm", "property": "optical response and colour of a metal", "method": {"name": "r²SCAN", "program": "dft", "known_error": "In our tests on 21 metals, its reflectance near 633 nm missed the measured one by 4 percentage points in the median, but by 19 to 28 in copper, TiN and AuAl₂, and in an earlier test by 38 in VN."}, "notes": ["The spectrum is that of independent particles, without local fields or spin–orbit coupling. The free electrons' damping isn't calculated, but taken as 0.1 eV. The transitions between bands are smeared by 0.1 eV, and their lifetimes, which would smooth peaks and dips, are left out.", "A reflectance is a flat surface's at normal incidence, and the colour is that of its mirror reflection in daylight. They and ε are means over polarisations. The film is free-standing and has that mean ε, and the sunlight is AM1.5G. The sphere is far smaller than the wavelength, and a value for a range is a mean over photon energy.", "These are the figures of the magnetic order that is given, and can change much with that order. The plasma energy and colour can be far off if the moments are false.", "The lowest plasmon is taken as the first energy at which ε₁ rises through zero with an ε₂ under 2, or under 5 if that zero is sharp. The strongest peak of energy loss can lie far higher. Over 8 eV ε₁ often grazes zero, so the plasmon can be many eV wide, and another zero could have counted. Its energy hasn't been tested against measurement.", "The remaining notes are on the crystal's structure and ground state.", "r²SCAN puts the magnetic metals Cr, Fe and Co too low in energy beside many of their compounds, so one that has been made can seem unstable, most of all where that element is among its competing phases.", "r²SCAN can give a metal moments that are too large, or that the real one lacks, and can choose the wrong order."], "values": {"unscreened_plasma_energy_of_free_electrons_eV": 5.31, "polarisation_of_plasmon_and_onset": "none, as they are those of the mean ε", "lowest_plasmon_eV": 10.35, "interband_onset_eV": null, "reflectance_percent": {"450 nm": 58, "550 nm": 64, "633 nm": 59, "650 nm": 60}, "permittivity_at_633_nm": {"ε1": 5.8, "ε2": 34}, "interband_ε2": {"0.5 eV": 59, "0.75 eV": 40, "1 eV": 34, "1.25 eV": 31, "1.5 eV": 34, "2 eV": 34, "3 eV": 22, "5 eV": 9.3}, "colour_CIELAB": {"L*": 83, "a*": -3, "b*": 3, "C*": 5}, "sunlight_absorbed_by_an_opaque_piece_percent": 38, "daylight_through_a_10_nm_film_percent": 12, "width_of_hyperbolic_range_eV": 0.0, "absorption_of_a_small_sphere_in_water_um2_per_um3": {"400 to 700 nm": 9.5, "700 to 1350 nm": 3.9}, "mean_interband_ε2_from_800_to_2500_nm": 38}, "structure": {"cell": {"a": 4.157, "c": 5.88}, "sites": [["V", "1a", 0, 0, 0], ["V", "1d", 0.5, 0.5, 0.5], ["V", "4i", 0, 0.5, 0.2506], ["Mn", "1b", 0, 0, 0.5], ["Fe", "1c", 0.5, 0.5, 0]], "relaxed_in": "r²SCAN", "starting_structure": "a calculated one from the Open Quantum Materials Database"}, "ground_state": {"method": "r²SCAN", "program": "dft", "energy_above_hull_meV_per_atom": 32, "magnetic_order": "ferrimagnetic"}, "notes_on_the_results": {"notes": ["The free electrons' plasma energy is 5.31 eV (5.3 across c and 5.4 along c). The mean ε₁ first rises through zero at 1.13 eV, but with an ε₂ of 33 that is too damped to count as a plasmon. The lowest zero that is sharp, or has little loss, is the plasmon at 10.35 eV.", "The mean ε₂ of the transitions between bands is already over 1 at 0.3 eV, the lowest energy that is looked at, so no onset is given. A clear window, in which it stays under 1 just above the plasmon, is looked for only where the plasmon lies under 5 eV.", "The absorption of a small sphere of it in water has no strong, clear peak between 0.5 and 5 eV, but rises to 39 μm² per μm³ by 5 eV. The sphere's plasmon needs ε₁ near −3.5 and a small ε₂.", "From 3.37 eV to 3.44 eV, ε₁ is negative for one polarisation and positive for another. But to count as hyperbolic it has to be larger in size than ε₂ in both, and no such range is 0.05 eV wide. Within that stretch it comes nearest at 3.40 eV, where ε is 0.31 + 21i across c and −0.28 + 21i along c."]}, "run_times": {"this_property": ["r²SCAN single point with independent-particle optics (8 atoms, 864 k-points, 129 bands, k·p interpolation between the k-points, spin-polarised): 3.4 min on 4 vCPUs (AMD EPYC)."]}}